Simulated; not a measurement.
{"formula": "NaClO3", "space_group": "P2_13", "property": "Seebeck coefficient against doping and temperature", "of": {"carriers": "electrons"}, "method": {"name": "Boltzmann equation at a constant relaxation time, on HSE06's bands with spin–orbit coupling, as our own script fitted them to its levels and r²SCAN's", "program": "The DFT code and BoltzTraP2 26.3.1", "known_error": "In our only tests with gaps over 1 eV in r²SCAN, on three oxides and TiCoSb, whose gaps reach 2.2 eV, it fell short of all 14 measured coefficients, typically by a third."}, "notes": ["BoltzTraP2 interpolated the bands from 33 k-points that symmetry leaves distinct, and misses further points near the edges by about 3 meV.", "Each mass is that of one parabolic band with as many electrons and the same conductivity or Seebeck coefficient.", "While one sign of carrier conducts, the coefficient depends on how the relaxation time changes with energy, and not on its length. The second set of values has scattering in proportion to the density of states, which in doped crystals missed measurements by more, nearly always falling short, and sometimes had the wrong sign.", "Doping only moves the Fermi level in the static crystal's bands, which is crude at 10²¹ per cm³. Phonon drag and polarons are left out, and whether the crystal can be so doped or so heated isn't calculated.", "The remaining notes are on the crystal's structure and ground state.", "The gap in r²SCAN is typically 20 to 30% too narrow, by our tests."], "caution": "Some of these results are doubtful; see the notes after them.", "structure": {"cell": {"a": 6.538}, "sites": [["Na", "4a", 0.0693, 0.0693, 0.0693], ["Cl", "4a", 0.4152, 0.4152, 0.4152], ["O", "12b", 0.0008, 0.1994, 0.4064]], "relaxed_in": "r²SCAN", "starting_structure": "a measured one from the Crystallography Open Database"}, "values": {"net_doping_per_cm3": [1e+18, 1e+19, 1e+20, 1e+21], "seebeck_coefficient_microvolt_per_K": {"300 K": [-808, -610, -411, -212], "600 K": [-850, -651, -453, -253], "900 K": [-876, -678, -480, -280]}, "seebeck_coefficient_with_scattering_by_density_of_states_microvolt_per_K": {"300 K": [-797, -599, -401, -205], "600 K": [-867, -669, -471, -274], "900 K": [-903, -705, -507, -309]}, "conductivity_over_relaxation_time_1e18_per_ohm_m_s": {"300 K": [0.0037, 0.037, 0.37, 3.5], "600 K": [0.0025, 0.025, 0.25, 2.4], "900 K": [0.002, 0.02, 0.19, 1.9]}, "fermi_level_above_the_conduction_band_bottom_eV": {"300 K": [-0.2, -0.14, -0.08, -0.01], "600 K": [-0.44, -0.32, -0.2, -0.07], "900 K": [-0.69, -0.51, -0.33, -0.14]}, "conductivity_mass_in_electron_masses": {"300 K": [7.6, 7.6, 7.7, 8.1], "600 K": [11, 11, 11, 12], "900 K": [14, 14, 14, 15]}, "seebeck_mass_in_electron_masses": {"300 K": [11, 11, 11, 11], "600 K": [7.9, 7.9, 7.9, 7.5], "900 K": [6.5, 6.5, 6.4, 6.3]}, "highest_power_factor_over_relaxation_time_1e10_W_per_m_K2_s": {"300 K": 16, "600 K": 15, "900 K": 15}, "doping_at_that_power_factor_per_cm3": {"300 K": 1e+21, "600 K": 1e+21, "900 K": 1e+21}, "seebeck_coefficient_at_that_power_factor_microvolt_per_K": {"300 K": -212, "600 K": -253, "900 K": -280}, "gap_of_these_bands_eV": 7.51}, "ground_state": {"method": "r²SCAN", "program": "dft", "energy_above_hull_meV_per_atom": 121, "magnetic_order": "none"}, "notes_on_the_results": {"notes": ["The electrons are so heavy that they may hop rather than move in bands, which the calculation assumes.", "The bands are r²SCAN's, corrected by a fit to HSE06's own levels at 26 k-points. Near the edges the fit misses a point that is left out of it by about 6 meV, on average.", "The bands have a gap of 7.51 eV, against a gap of 6.23 eV in r²SCAN with spin–orbit coupling.", "Within 0.3 eV of their bottom, the conduction bands have minima at a point near k = (0.37, 0.17, 0) (one valley, in one spin–orbit branch), at a point near k = (0.33, 0, 0) (3 valleys, in one spin–orbit branch, 0.01 eV higher), at X (3 valleys, 0.03 eV higher), at a point near k = (0.2, 0.2, 0.2) (8 valleys, 0.11 eV higher) and further off at other points. Here k is in the reciprocal axes of the conventional cell. Valleys with a barrier of under 15 meV between them count as one. Where the coupling parts the spins, a valley that is named for a point may lie beside it.", "The highest power factor is sought among the dopings of 10¹⁷ to 10²¹ per cm³ that give the coefficient the carriers' own sign, and leave the Fermi level within 0.5 eV of the gap. At 300, 600 and 900 K it is still rising at one of those limits."]}, "run_times": {"this_property": ["r²SCAN+SOC single point with band energies, 4 runs (20 atoms, 32 k-points): from 8 s (bands at 4 k-points) to 26 s (bands at 32 k-points) on 16 vCPUs (Intel Xeon), summing to 62 s.", "Gaussian-process model of a hybrid's correction to the bands, 3 runs: 1 to 2 s each on 4 vCPUs (AMD EPYC), summing to 4 s.", "HSE06+SOC single point with band energies, 3 runs (20 atoms, 3×3×3 k-mesh, light settings): from 1.9 min (bands at 4 k-points) to 3.0 min (bands at 9 k-points) on 32 vCPUs (Intel Xeon), summing to 7.1 min.", "BoltzTraP2, band interpolation and Boltzmann transport (20 atoms, 34 bands, 33 irreducible k-points): 6 s on 4 vCPUs (AMD EPYC).", "BoltzTraP2, band interpolation and search for valleys (20 atoms, 34 bands, 33 irreducible k-points): 3 s on 4 vCPUs (AMD EPYC).", "Together these used 4.1 vCPU-hours."]}}